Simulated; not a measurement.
{"formula": "Y5Rh4Ge10", "space_group": "P4/mbm", "property": "relaxed structure and formation energy", "method": {"name": "r²SCAN", "program": "dft", "known_error": "On alloys and other crystals with few anions or none in our tests, it missed measured formation enthalpies by 0.05 eV per atom and volumes by 1.5% on average. Its competing phases and elements may have used any of our builds. Put on one zero, their energies agreed within 0.13 meV per atom in nine of ten, but about one magnetic run in fifty ended in another state."}, "notes": ["A learned potential took the relaxation's first steps, and DFT finished it. No distortion of lower symmetry was looked for, except any that an order of spins or orbitals brings, so the crystal may be unstable against one.", "The hull is built from a list of measured and predicted phases of these elements, in the same method. Most of those were relaxed by a learned potential and then loosely by DFT, which in a few left the potential's cell as it was.", "In our tests the cohesive energies of 22 transition metals missed by 0.4 eV per atom on average, and a compound carries its elements' errors in proportion.", "The states at the Fermi level are averaged over about 0.1 eV.", "A label such as Y1 counts that element's sites, in the structure's order.", "The formation energy is relative to hcp Y (ferromagnetic in r²SCAN, unlike the real metal; the moments lower that metal by about 40 meV per Y atom), fcc Rh and diamond Ge.", "Our list of phases has no other structure of this formula, so none was compared."], "values": {"formation_energy_eV_per_atom": -0.863, "energy_above_hull_meV_per_atom": 1, "cohesive_energy_eV_per_atom": 5.13, "band_gap_eV": 0.0, "states_at_fermi_level_per_eV_per_atom": 0.35, "unenhanced_sommerfeld_coefficient_mJ_per_K2_per_mol_of_atoms": 0.83, "density_g_per_cm3": 7.26, "volume_Å3_per_atom": 19.05, "magnetic_order": "none", "dimensions_of_bonding": 3, "is_polar": false, "nearest_neighbours_Å": {"Rh–Ge": 2.43, "Ge–Ge": 2.46, "Y–Ge": 2.92}, "neighbours": {"Y1": "12 Ge (8 at 2.97 and 4 at 3.35 Å) and 4 Rh at 3.19 Å", "Y2": "10 Ge (4 at 3.23, 4 at 3.30 and 2 at 3.33 Å) and 4 Rh at 3.33 Å", "Y3": "8 Ge (2 at 2.92, 4 at 3.04 and 2 at 3.11 Å) and 4 Rh at 3.11 Å", "Rh": "5 Ge at 2.43 to 2.57 Å and 5 Y (2 at 3.11, 1 at 3.19 and 2 at 3.33 Å)", "Ge1": "1 Ge at 2.46 Å, 2 Rh at 2.52 Å and 6 Y (2 at 2.92 and 4 at 3.23 Å)", "Ge2": "2 Rh at 2.44 and 2.57 Å, 1 Ge at 2.53 Å and 5 Y (2 at 3.04, 2 at 3.30 and 1 at 3.35 Å) [2 more Ge at 3.08 Å]", "Ge3": "2 Rh at 2.43 Å (124° apart), 4 Ge (2 at 2.91 and 2 at 3.08 Å) and 4 Y (2 at 2.97, 1 at 3.11 and 1 at 3.33 Å)"}, "shortest_distances_of_other_pairs_Å": {"Y–Y": 3.82}, "lowest_mixture_of_other_formulas": [{"formula": "YRhGe2", "space_group": "Immm", "share_of_atoms": 0.8, "formation_energy_eV_per_atom": -0.895, "structure_is_by_analogy": true}, {"formula": "Y2Ge3", "space_group": "Fmmm", "share_of_atoms": 0.105, "formation_energy_eV_per_atom": -0.826, "structure_is_from": "our own calculations"}, {"formula": "Y2RhGe6", "space_group": "Cmce", "share_of_atoms": 0.095, "formation_energy_eV_per_atom": -0.646, "structure_is_by_analogy": true}], "energy_above_that_mixture_meV_per_atom": 1}, "measured": ["Measured: band gap 0 eV (tP38 (Co4Sc5Si10 type), a metal, no gap)."], "structure": {"cell": {"a": 12.986, "c": 4.293}, "sites": [["Y", "2a", 0, 0, 0], ["Y", "4h", 0.1127, 0.6127, 0.5], ["Y", "4h", 0.3252, 0.8252, 0.5], ["Rh", "8i", 0.0214, 0.2446, 0], ["Ge", "4g", 0.4329, 0.9329, 0], ["Ge", "8i", 0.1615, 0.7992, 0], ["Ge", "8j", 0.0031, 0.1586, 0.5]], "relaxed_in": "r²SCAN", "before_relaxation": {"source": "a calculated one from the Materials Project", "space_group": "P4/mbm", "cell": {"a": 12.995, "c": 4.29}, "sites": [["Y", "2a", 0, 0, 0], ["Y", "4h", 0.1126, 0.6126, 0.5], ["Y", "4h", 0.3251, 0.8251, 0.5], ["Rh", "8i", 0.0212, 0.2447, 0], ["Ge", "4g", 0.4328, 0.9328, 0], ["Ge", "8i", 0.1616, 0.7992, 0], ["Ge", "8j", 0.0028, 0.1586, 0.5]]}}, "notes_on_the_results": {"notes": ["The relaxed crystal is itself among the listed phases, one from the Materials Project, and the Materials Project or the COD lists a sample in its space group.", "No lower state came from starting with parallel or opposed spins."]}, "run_times": {"relaxation_and_ground_state": ["The learned potential PET-MAD, first guess at the structure, which DFT may not use (38 atoms): 10 s on 4 vCPUs (Intel Xeon).", "r²SCAN single point (38 atoms, 12 k-points, spin-polarised): 42 s on 4 vCPUs (AMD EPYC).", "r²SCAN single point, 10 runs: from 12 s (38 atoms, 72 k-points, light settings) to 56 s (76 atoms, 36 k-points, spin-polarised, light settings) on 16 vCPUs (AMD EPYC), summing to 5.5 min.", "r²SCAN relaxation (38 atoms, 81 k-points, 5 steps): 51 s on 16 vCPUs (AMD EPYC).", "r²SCAN single point with band energies (38 atoms, 81 k-points, bands at 56 k-points): 48 s on 16 vCPUs (AMD EPYC).", "Together these used 2.0 vCPU-hours."]}}